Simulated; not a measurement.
{"material": "ScH₂ on GaN(000-1)", "family": "contacts to nitride semiconductors", "design": {"semiconductor": "GaN", "face": "(000-1)", "contact": "ScH2"}, "name": "ScH₂ on GaN(000-1)", "semiconductor": "GaN", "semiconductor_face": "(000-1)", "contact": "ScH2", "contact_structure": "relaxed from COD 9009038", "contact_space_group": "Fm-3m", "spin": "none, so any magnetic order is left out", "terminating_element": null, "segregated_element": null, "method": "Periodic cells of alternating semiconductor and contact, each with two interfaces and its own orientation of the contact, which takes the strain. The learned potential PET-MAD chose each cell's endings and arrangement. Our DFT code then relaxed all but the semiconductor's middle in r²SCAN (PAW, 480 eV). A barrier joins r²SCAN's Fermi level to the bulk's HSE06 band edges through the electrostatic potential in that middle, with spin–orbit coupling in the valence edge. It is the named face's, and the interface energy is the mean of that face's and the opposite one's. The interface energy is against the bulk semiconductor and the strained contact, whose strain energy is the learned potential's, at the chemical potentials given, which are in the middle of any range that is left free, and against the pure element for any added atoms. That with no reservoir has each cell at the potentials that favour it least, of those that the two crystals allow. A relaxation has settled once its forces are under 0.12 eV/Å and the next step promises under 0.03 eV, or once they are under 0.35 eV/Å and two steps have gained under 0.03 eV.", "check_against_measurements": {"summary": "This method failed its comparison with measurements on such contacts. Against published electron barriers of 13 contacts on GaN and AlN, it was 1.16 eV off (root mean square), though studies of n-type and p-type layers differ by more than that among themselves. Within one study, the difference between two contacts was 1.00 eV off, which is worse than the 0.42 eV of predicting none. AlGaN₂, BN, most compounds and interface energies are unchecked. That comparison came before the search was made to favour stoichiometric faces, and a rerun of most of its cases was still worse than predicting none. The calculated gaps of GaN and AlN are 3.15 and 5.61 eV, against a measured 3.43 (Liu et al., MRS Proceedings) and 6.02 (Physical Review B 82, 075208, 2010). So these values are this method's, and aren't known to be a real contact's.", "properties": {}}, "notes": ["on this polar face the barrier is rough, as the potential's slope in the semiconductor's middle is followed in a straight line to the face", "every interface is clean and at 0 K; the search lets the outer 3 to 4 Å of each crystal mix, which for a reactive metal can take up most or all of the contact, as that may be only 11 Å thick", "the search is short and can miss the lowest arrangement, and the barriers have no image lowering or band bending", "the k-mesh is shifted to leave out the zone's centre, so states at a band's very edge aren't sampled; a negative barrier means that the Fermi level lies in the band, and its size is rough", "VASP supplied the band edges' small steps from the k-mesh to the true extrema, and the spin–orbit shift", "in choosing the cells, any more or less N than a stoichiometric face has was priced at whichever end of the semiconductor's range of chemical potentials favours it least", "the search could add or remove outer atoms, so the element that meets the contact needn't be the one that usually ends this face"], "caution": "Some of these results are doubtful; see the notes after them.", "electron_barrier_eV": -0.98, "hole_barrier_eV": 4.13, "hse06_band_gap_eV": 3.15, "interface_energy_J_per_m2": -0.74, "interface_energy_with_no_reservoir_J_per_m2": 0.38, "values_are": "means over the cells", "cells_without_a_result": 0, "barrier_standard_error_eV": 0.27, "barrier_standard_error_is": "from the 0.27 eV by which such a contact's cells usually scatter", "chemical_potentials_against_the_elements_eV": {"Ga": -0.65, "N": -0.65, "Sc": -1.14, "H": -0.57}, "cells": [{"contact_face": "(111)", "contact_strains_percent": [-5.3, -5.3], "area_angstrom2": 26.4, "formula": "H27Ga27N30Sc15", "electron_barrier_eV": -0.98, "hole_barrier_eV": 4.13, "interface_energy_J_per_m2": -0.74, "rough_electron_barrier_at_the_opposite_face_eV": 2.43, "k_mesh": [6, 6, 1], "largest_force_eV_per_angstrom": 0.108, "relaxation_settled": true, "thickest_mixed_layer_angstrom": 0.0, "contact_atoms": 42, "contact_atoms_over_3.6_angstrom_from_the_semiconductors": 27, "structure_from_the_learned_potential": {"lattice_angstrom": [[4.783, 2.761, 0.0], [-4.783, 2.761, 0.0], [-0.006, 0.006, 37.698]], "species": ["Sc", "Sc", "Sc", "H", "H", "H", "H", "H", "H", "Sc", "Sc", "Sc", "N", "N", "N", "Ga", "Ga", "Ga", "N", "N", "N", "Ga", "Ga", "Ga", "N", "N", "N", "Ga", "Ga", "Ga", "N", "N", "N", "Ga", "Ga", "Ga", "N", "N", "N", "Ga", "Ga", "Ga", "N", "N", "N", "Ga", "Ga", "Ga", "N", "N", "N", "Ga", "Ga", "Ga", "N", "N", "N", "Ga", "Ga", "Ga", "N", "N", "N", "Ga", "Ga", "Ga", "N", "N", "N", "Sc", "Sc", "Sc", "H", "H", "H", "H", "H", "H", "H", "H", "H", "Sc", "Sc", "Sc", "H", "H", "H", "H", "H", "H", "Sc", "Sc", "Sc", "H", "H", "H", "H", "H", "H"], "cartesian_positions_angstrom": [[3.192, 1.839, -16.613], [0.004, 1.839, -16.613], [-3.185, 1.839, -16.613], [1.598, 0.919, -15.89], [0.004, 3.68, -15.89], [-1.591, 0.919, -15.89], [1.597, 4.596, -14.658], [-1.591, 4.596, -14.658], [0.003, 1.834, -14.658], [-0.001, 3.676, -13.502], [3.187, 3.676, -13.502], [1.593, 0.915, -13.502], [-1.596, 2.756, -12.628], [1.592, 2.756, -12.628], [4.781, 2.756, -12.628], [1.595, 2.756, -10.709], [-1.593, 2.756, -10.709], [4.784, 2.756, -10.709], [0.0, 3.676, -10.047], [3.188, 3.676, -10.047], [1.594, 0.915, -10.047], [0.0, 3.678, -8.106], [-1.593, 0.916, -8.106], [1.594, 0.917, -8.106], [1.594, 2.758, -7.458], [-1.595, 2.757, -7.458], [4.783, 2.756, -7.458], [-1.594, 2.76, -5.51], [0.001, -0.001, -5.51], [1.595, 2.76, -5.51], [-3.188, 3.68, -4.868], [3.188, 3.68, -4.868], [0.0, 3.68, -4.868], [-3.188, 3.682, -2.917], [3.188, 3.682, -2.917], [0.0, 3.682, -2.917], [-1.594, 2.761, -2.277], [0.0, 0.0, -2.277], [1.594, 2.761, -2.277], [-1.594, 2.761, -0.32], [0.0, 0.0, -0.32], [1.594, 2.761, -0.32], [-3.188, 3.682, 0.32], [3.188, 3.682, 0.32], [0.0, 3.682, 0.32], [-3.188, 3.682, 2.277], [3.188, 3.682, 2.277], [0.0, 3.682, 2.277], [-1.594, 2.761, 2.917], [0.0, 0.0, 2.917], [1.594, 2.761, 2.917], [-1.594, 2.765, 4.853], [0.001, 0.003, 4.853], [1.595, 2.765, 4.853], [-3.188, 3.685, 5.518], [3.189, 3.684, 5.518], [0.0, 3.684, 5.518], [3.188, 3.686, 7.443], [-0.0, 3.687, 7.443], [1.594, 0.925, 7.443], [-1.594, 2.766, 8.114], [1.593, 2.766, 8.114], [-4.783, 2.766, 8.114], [-1.593, 2.768, 10.019], [0.002, 0.006, 10.019], [1.596, 2.768, 10.019], [0.0, 3.688, 10.788], [-1.594, 0.927, 10.788], [1.595, 0.927, 10.788], [0.001, 1.848, 12.456], [3.19, 1.848, 12.456], [-3.187, 1.848, 12.456], [1.596, 2.766, 12.639], [-4.781, 2.766, 12.642], [-1.592, 2.766, 12.643], [3.189, 3.685, 13.408], [1.596, 0.925, 13.408], [0.002, 3.685, 13.408], [-3.186, 1.847, 14.612], [0.002, 1.846, 14.612], [-1.592, 4.608, 14.612], [1.596, 0.927, 15.446], [-1.592, 0.927, 15.446], [0.002, 3.688, 15.446], [1.596, 2.766, 16.164], [-1.592, 2.766, 16.164], [-4.781, 2.766, 16.164], [-3.188, 3.686, 17.49], [-1.594, 0.925, 17.49], [0.001, 3.686, 17.49], [1.594, 2.767, 18.249], [-1.595, 2.767, 18.249], [-0.0, 0.006, 18.249], [-3.189, 1.845, 19.015], [-1.595, 4.606, 19.015], [-0.001, 1.845, 19.015], [1.594, 2.765, 20.336], [-1.595, 2.765, 20.336], [-4.783, 2.765, 20.336]]}, "structure_relaxed_in_r2scan": {"lattice_angstrom": [[4.783, 2.761, 0.0], [-4.783, 2.761, 0.0], [-0.003, 0.002, 37.727]], "species": ["Sc", "Sc", "Sc", "H", "H", "H", "H", "H", "H", "Sc", "Sc", "Sc", "N", "N", "N", "Ga", "Ga", "Ga", "N", "N", "N", "Ga", "Ga", "Ga", "N", "N", "N", "Ga", "Ga", "Ga", "N", "N", "N", "Ga", "Ga", "Ga", "N", "N", "N", "Ga", "Ga", "Ga", "N", "N", "N", "Ga", "Ga", "Ga", "N", "N", "N", "Ga", "Ga", "Ga", "N", "N", "N", "Ga", "Ga", "Ga", "N", "N", "N", "Ga", "Ga", "Ga", "N", "N", "N", "Sc", "Sc", "Sc", "H", "H", "H", "H", "H", "H", "H", "H", "H", "Sc", "Sc", "Sc", "H", "H", "H", "H", "H", "H", "Sc", "Sc", "Sc", "H", "H", "H", "H", "H", "H"], "cartesian_positions_angstrom": [[3.191, 1.841, -16.664], [0.002, 1.841, -16.664], [-3.186, 1.841, -16.664], [1.597, 0.919, -15.914], [0.002, 3.681, -15.914], [-1.592, 0.919, -15.914], [1.596, 4.599, -14.661], [-1.593, 4.599, -14.661], [0.002, 1.838, -14.661], [0.001, 3.679, -13.483], [3.189, 3.679, -13.483], [1.595, 0.918, -13.483], [-1.593, 2.759, -12.617], [1.595, 2.759, -12.617], [4.784, 2.759, -12.617], [1.595, 2.759, -10.704], [-1.594, 2.759, -10.704], [4.783, 2.759, -10.704], [0.0, 3.68, -10.041], [3.189, 3.68, -10.041], [1.595, 0.919, -10.041], [0.0, 3.68, -8.11], [-1.594, 0.919, -8.11], [1.594, 0.919, -8.11], [1.594, 2.76, -7.446], [-1.594, 2.76, -7.446], [4.783, 2.76, -7.446], [-1.594, 2.76, -5.515], [0.0, -0.001, -5.515], [1.594, 2.76, -5.515], [-3.188, 3.681, -4.851], [3.189, 3.681, -4.851], [0.0, 3.681, -4.851], [-3.188, 3.682, -2.917], [3.188, 3.682, -2.917], [0.0, 3.682, -2.917], [-1.594, 2.761, -2.277], [0.0, 0.0, -2.277], [1.594, 2.761, -2.277], [-1.594, 2.761, -0.32], [0.0, 0.0, -0.32], [1.594, 2.761, -0.32], [-3.188, 3.682, 0.32], [3.188, 3.682, 0.32], [0.0, 3.682, 0.32], [-3.188, 3.682, 2.277], [3.188, 3.682, 2.277], [0.0, 3.682, 2.277], [-1.594, 2.761, 2.917], [0.0, 0.0, 2.917], [1.594, 2.761, 2.917], [-1.594, 2.763, 4.856], [0.0, 0.002, 4.856], [1.594, 2.763, 4.856], [-3.188, 3.684, 5.51], [3.189, 3.684, 5.51], [0.0, 3.684, 5.51], [3.189, 3.686, 7.448], [0.0, 3.686, 7.448], [1.595, 0.925, 7.448], [-1.594, 2.766, 8.1], [1.594, 2.766, 8.1], [-4.782, 2.766, 8.1], [-1.593, 2.768, 10.038], [0.001, 0.007, 10.038], [1.595, 2.768, 10.038], [0.001, 3.689, 10.764], [-1.593, 0.928, 10.764], [1.595, 0.927, 10.764], [0.001, 1.846, 12.524], [3.189, 1.846, 12.524], [-3.187, 1.846, 12.524], [1.595, 2.767, 12.62], [-4.782, 2.767, 12.622], [-1.593, 2.767, 12.622], [3.189, 3.687, 13.412], [1.595, 0.926, 13.412], [0.001, 3.687, 13.412], [-3.188, 1.845, 14.612], [0.001, 1.845, 14.612], [-1.593, 4.606, 14.612], [1.595, 0.925, 15.489], [-1.593, 0.925, 15.489], [0.001, 3.686, 15.489], [1.595, 2.766, 16.19], [-1.593, 2.766, 16.19], [-4.782, 2.766, 16.19], [-3.188, 3.684, 17.506], [-1.594, 0.923, 17.506], [0.0, 3.684, 17.506], [1.594, 2.765, 18.266], [-1.594, 2.765, 18.266], [-0.0, 0.004, 18.266], [-3.188, 1.845, 19.007], [-1.594, 4.606, 19.007], [0.0, 1.845, 19.007], [1.594, 2.763, 20.319], [-1.594, 2.763, 20.319], [-4.783, 2.763, 20.319]]}}], "notes_on_the_results": {"notes": ["in cell 1 the two interfaces together hold much more N than the semiconductor's formula gives, as the search could add and remove atoms; a real contact with less N to draw on could have another barrier", "at electron barriers under 0.29 eV the Fermi level is inside r²SCAN's own conduction band, whose electrons may hold the barrier up", "a negative interface energy may mean that the two crystals gain by reacting, or may come from where a free chemical potential was put in its range. The barrier is that of the arrangements found, and another search could give a different one", "the search could add or remove atoms at the chemical potentials given, as if from a reservoir, and the interface energy includes what that gained; had the two crystals been their only source, with pure elements left over, the same cells would give 0.38 J/m², or less if those elements reacted in turn"]}, "run_times": ["structure search with the learned potential PET-MAD, 2 runs (99 to 230 atoms): 479 to 885 s each on 16 vCPUs (Intel Xeon).", "r²SCAN relaxation in our DFT code (99 atoms): 71 s on 16 vCPUs (AMD EPYC).", "r²SCAN single point in our DFT code (99 atoms): 148 s on 16 vCPUs (AMD EPYC)."]}